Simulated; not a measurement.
{"material": "amorphous Si₆₄Al₃₆ oxynitride with 32% N", "family": "silicate glasses and oxynitrides", "design": {"base": "Si", "second": "Al", "second_percent": 36, "third": null, "third_percent": 0, "fourth": null, "fourth_percent": 0, "nitrogen": 32}, "nominal_atomic_percent": {"Al": 14.01, "N": 19.54, "O": 41.53, "Si": 24.91}, "method": "One cell of this glass, which learned potentials quenched from the melt and DFT then relaxed. One cell's values scatter about the glass's. Springs kept the hot anions from pairing. So fast a quench leaves more disorder than a real glass has, and the composition may really crystallise or unmix. VASP then calculated the cells in r²SCAN+rVV10 at one k-point, without spin. A cell counts as relaxed if no force is over 0.15 eV/Å. A learned potential proposes how the ions follow a strain or a field, and directions in which it slides are pinned. That can leave one cell's modulus a fifth too high. The moduli are Voigt's averages, an upper bound. Neighbours are counted within 1.32 times the cation's usual distance to its three nearest anions, and their means are over the cations. The mean bond length averages each kind of bond's median. The formation energy is from the elements' crystals and molecules, whose runs had their own cutoff and k-meshes, with no correction. The electrons' responses are plain r²SCAN's. The spectrum is of independent electrons on a finer mesh, with the empty bands raised by HSE06's shift. Tauc's line is fitted where α is 30,000 to 200,000 per cm, and no gap is given where it ends well below the cells' lowest transitions. The index is at 633 nm, from ε∞ in a finite field, with that spectrum's dispersion.", "check_against_measurements": {"summary": "Against measurements on dense films and bulk glasses of oxides and oxynitrides, this method's mean error, and its root-mean-square error in a change, were: density 1% low and 5% (45 cases); Young's modulus 18% low and 21% (29 cases); index 1% high and 3% (34 cases); dielectric constant κ 3% low and 37% (76 cases); Tauc gap 13% low and 23% (31 cases, and 1 with no value). Over amorphous materials of all sorts, they were 1% high and 2% for 50 bond lengths, and 1% high and 13% for 53 coordination numbers. No formation energy or thermal conductivity was compared.", "properties": {"density": {"bar": "met", "least_change_taken_as_resolved": "12%"}, "Young's modulus": {"bar": "missed, with an error in a change of 21% (23% among films), against a bar of 11% and 64% for predicting no change", "least_change_taken_as_resolved": "26%"}, "refractive index": {"bar": "missed, with an error in a change of 4.1% among films, against a bar of 3.5% and 19% for predicting no change", "least_change_taken_as_resolved": "7%"}, "dielectric constant κ": {"bar": "missed, with an error in a change of 37% (45% among films), against a bar of 15% and 90% for predicting no change", "least_change_taken_as_resolved": "57%"}, "Tauc gap": {"bar": "missed, with an error in a change of 23%, against a bar of 9% and 39% for predicting no change", "least_change_taken_as_resolved": "26%"}, "mean bond length": {"bar": "missed, with an error in a change of 2.7% among films, against a bar of 2% and 22% for predicting no change", "least_change_taken_as_resolved": "4%"}, "mean coordination number": {"bar": "missed, with an error in a change of 13% (15% among films), against a bar of 10% and 69% for predicting no change", "least_change_taken_as_resolved": "17%"}}}, "atoms_in_the_cell": {"Al": 15, "N": 19, "O": 42, "Si": 24}, "density_g_per_cm3": 2.728, "youngs_modulus_gpa": 131.366, "mean_coordination": 4.077, "mean_bond_length_angstrom": 1.729, "formation_energy_ev_per_atom": -2.337, "static_dielectric_constant": 6.422, "refractive_index": 1.708, "tauc_gap_ev": 5.211, "bulk_modulus_gpa": 92.617, "shear_modulus_gpa": 51.98, "electronic_dielectric_constant": 2.863, "hse06_gap_between_levels_at_gamma_ev": 4.217, "failures": [], "structure_from_the_learned_potential": {"cubic_cell_side_angstrom": 10.763, "positions_angstrom": {"Al": [[5.696, 5.59, 4.519], [7.092, 10.262, 9.319], [0.838, 6.425, 9.446], [4.578, 4.891, 1.569], [3.391, 1.778, 8.552], [3.528, 5.457, 6.007], [0.911, 7.084, 2.128], [0.214, 0.859, 7.121], [7.549, 0.866, 4.859], [3.67, 8.891, 2.428], [0.673, 3.88, 5.623], [4.86, 8.593, 5.406], [1.407, 1.607, 4.368], [4.451, 0.541, 3.731], [4.442, 4.812, 9.166]], "N": [[9.344, 7.319, 6.204], [4.698, 4.044, 5.056], [8.28, 8.905, 8.355], [0.681, 3.235, 3.757], [3.821, 8.231, 0.708], [6.33, 10.566, 7.748], [3.306, 4.055, 2.596], [0.039, 10.281, 9.936], [3.998, 5.837, 7.708], [5.416, 2.081, 3.102], [3.157, 1.711, 4.254], [10.333, 7.54, 8.864], [8.292, 5.635, 7.702], [9.668, 4.433, 5.339], [4.445, 1.841, 7.065], [10.606, 9.778, 6.986], [8.837, 1.82, 3.93], [3.167, 0.308, 9.993], [5.535, 10.55, 5.062]], "O": [[2.521, 7.363, 9.154], [1.354, 5.776, 3.089], [9.187, 3.688, 2.398], [1.205, 2.032, 10.385], [1.851, 8.544, 2.609], [3.797, 8.567, 6.896], [1.689, 0.956, 8.153], [8.376, 0.613, 10.046], [5.653, 5.943, 2.703], [3.841, 5.65, 0.059], [0.76, 4.701, 9.432], [7.615, 3.041, 8.836], [4.459, 6.735, 5.063], [3.361, 9.43, 4.235], [9.707, 1.629, 8.022], [1.425, 6.804, 0.429], [5.739, 9.929, 10.575], [8.908, 9.611, 1.345], [9.63, 9.077, 4.056], [6.469, 8.248, 6.216], [1.0, 8.269, 5.119], [6.152, 5.141, 9.487], [9.972, 1.169, 1.399], [8.216, 10.335, 5.847], [7.335, 5.655, 4.977], [5.241, 1.572, 0.351], [6.602, 1.958, 5.924], [6.42, 7.542, 0.72], [4.059, 10.593, 1.947], [10.047, 7.432, 1.978], [5.26, 8.434, 3.051], [5.093, 7.871, 9.122], [3.632, 3.313, 9.237], [5.879, 3.903, 1.105], [0.929, 4.052, 1.167], [9.682, 3.075, 10.314], [7.5, 1.794, 1.431], [1.926, 4.902, 6.016], [0.692, 2.068, 5.965], [6.159, 4.189, 7.14], [0.998, 10.708, 4.074], [7.712, 7.785, 2.958]], "Si": [[10.222, 8.676, 5.593], [1.721, 9.3, 4.121], [7.125, 4.556, 8.388], [1.498, 0.568, 9.757], [5.521, 0.647, 6.544], [5.289, 8.313, 10.636], [9.105, 8.516, 2.622], [0.503, 3.496, 10.496], [3.924, 7.452, 8.017], [5.991, 2.39, 1.56], [4.379, 0.244, 0.368], [8.642, 5.698, 5.904], [4.071, 3.007, 3.721], [2.965, 7.043, 10.725], [7.316, 9.438, 6.861], [6.295, 7.43, 2.348], [9.65, 3.406, 3.968], [8.851, 2.078, 2.224], [9.585, 10.735, 0.387], [10.176, 9.236, 8.556], [8.881, 2.177, 9.244], [5.395, 3.071, 6.314], [1.588, 4.247, 2.646], [8.943, 7.205, 7.908]]}}, "structure_relaxed_by_dft": {"cubic_cell_side_angstrom": 10.708, "positions_angstrom": {"Al": [[5.655, 5.567, 4.49], [7.068, 10.201, 9.271], [0.856, 6.38, 9.378], [4.56, 4.863, 1.532], [3.364, 1.762, 8.507], [3.493, 5.449, 5.966], [0.901, 7.05, 2.104], [0.207, 0.856, 7.084], [7.505, 0.836, 4.838], [3.646, 8.855, 2.419], [0.659, 3.862, 5.604], [4.836, 8.562, 5.353], [1.399, 1.604, 4.354], [4.438, 0.53, 3.708], [4.405, 4.788, 9.1]], "N": [[9.284, 7.283, 6.184], [4.661, 4.031, 5.027], [8.236, 8.852, 8.332], [0.678, 3.229, 3.737], [3.811, 8.2, 0.705], [6.294, 10.504, 7.712], [3.294, 4.017, 2.551], [0.043, 10.217, 9.902], [3.981, 5.825, 7.655], [5.405, 2.071, 3.082], [3.148, 1.695, 4.23], [10.285, 7.487, 8.832], [8.243, 5.594, 7.675], [9.608, 4.409, 5.316], [4.406, 1.827, 7.019], [10.572, 9.726, 6.962], [8.777, 1.802, 3.913], [3.164, 0.283, 9.921], [5.537, 10.493, 5.027]], "O": [[2.511, 7.351, 9.092], [1.381, 5.768, 3.084], [9.122, 3.676, 2.379], [1.213, 2.012, 10.377], [1.829, 8.515, 2.589], [3.768, 8.564, 6.844], [1.67, 0.974, 8.121], [8.34, 0.605, 9.995], [5.607, 5.91, 2.68], [3.817, 5.622, 0.044], [0.784, 4.658, 9.347], [7.541, 3.011, 8.824], [4.411, 6.717, 5.009], [3.348, 9.391, 4.217], [9.638, 1.618, 7.975], [1.416, 6.773, 0.415], [5.734, 9.885, 10.54], [8.832, 9.563, 1.351], [9.607, 9.023, 4.024], [6.425, 8.179, 6.181], [1.004, 8.205, 5.109], [6.101, 5.134, 9.459], [9.945, 1.157, 1.406], [8.196, 10.25, 5.815], [7.288, 5.616, 4.947], [5.216, 1.581, 0.326], [6.573, 1.948, 5.898], [6.415, 7.503, 0.712], [4.04, 10.55, 1.937], [9.976, 7.364, 1.941], [5.241, 8.404, 3.035], [5.079, 7.854, 9.063], [3.595, 3.294, 9.207], [5.886, 3.898, 1.098], [0.912, 4.072, 1.156], [9.637, 3.061, 10.264], [7.473, 1.757, 1.397], [1.896, 4.902, 5.986], [0.685, 2.069, 5.941], [6.11, 4.164, 7.124], [0.98, 10.656, 4.075], [7.673, 7.726, 2.979]], "Si": [[10.168, 8.638, 5.578], [1.707, 9.248, 4.113], [7.076, 4.531, 8.371], [1.495, 0.557, 9.722], [5.487, 0.638, 6.512], [5.277, 8.271, 10.58], [9.056, 8.457, 2.608], [0.513, 3.48, 10.438], [3.904, 7.438, 7.958], [5.977, 2.381, 1.539], [4.363, 0.249, 0.359], [8.591, 5.67, 5.878], [4.054, 2.989, 3.692], [2.953, 7.019, 10.662], [7.276, 9.368, 6.829], [6.269, 7.385, 2.337], [9.59, 3.391, 3.948], [8.805, 2.056, 2.214], [9.541, 10.673, 0.397], [10.14, 9.177, 8.525], [8.824, 2.162, 9.206], [5.359, 3.057, 6.278], [1.585, 4.234, 2.63], [8.891, 7.158, 7.889]]}}, "run_times": ["melt and quench on the learned potential PET-MAD-S 1.6 (with VASP's single points, to correct its pressure), 6 runs (100 to 103 atoms): 4,399 to 6,010 s each on 4 vCPUs (AMD EPYC, Intel Xeon).", "r²SCAN+rVV10 relaxation in VASP, 6 runs (100 to 103 atoms): 173 to 779 s each on 16 vCPUs (AMD EPYC, Intel Xeon).", "r²SCAN response to a field in VASP, 4 runs (100 to 103 atoms): 546 to 1,316 s each on 16 vCPUs (AMD EPYC, Intel Xeon).", "r²SCAN+rVV10 force constants in VASP, 4 runs (100 to 103 atoms): 360 to 1,029 s each on 16 vCPUs (AMD EPYC, Intel Xeon).", "r²SCAN+rVV10 elastic constants in VASP, 6 runs (100 to 103 atoms): 430 to 974 s each on 16 vCPUs (AMD EPYC, Intel Xeon).", "HSE06 levels in VASP, 4 runs (100 to 103 atoms): 145 to 152 s each on 16 vCPUs (AMD EPYC).", "r²SCAN optical spectrum in VASP, 4 runs (100 to 103 atoms): 274 to 705 s each on 16 vCPUs (AMD EPYC, Intel Xeon)."]}